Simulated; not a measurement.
{"formula": "Tl", "space_group": "P6_3/mmc", "property": "surface energy and work function", "of": {"face": "(1 0 -1 1)", "termination": "Tl, with Tl at 2.23 Å beneath it as cut"}, "method": {"name": "r²SCAN on a slab", "program": "dft", "known_error": "In our r²SCAN tests, work functions were 0.2 eV too low on average and up to 0.7 (37 faces of 16 crystals), and five elements' mean surface energies within 21% of measurement; compounds' are untested."}, "notes": ["The surface stress is rough: in our test on one face of a metal, it went from 0.8 to 1.9 N/m with the mesh and the thickness.", "The cut breaks 40.1 Tl–Tl (3.45 to 3.54 Å) bonds per nm², for the two new faces together.", "The slab is bare and stoichiometric. A learned potential (PET-OMat) chose its cut and starting positions, from which r²SCAN relaxed it. A reconstruction may have been missed, and no other thickness was tried.", "The values leave out spin–orbit coupling."], "caution": "The crystal's structure or ground state is in some doubt; see the notes after the results.", "structure": {"cell": {"a": 3.54, "c": 5.548}, "sites": [["Tl", "2c", "1/3", "2/3", 0.25]], "relaxed_in": "r²SCAN", "starting_structure": "a measured one from the Crystallography Open Database", "slab": {"atoms": 12, "thickness_A": 16.1, "surface_cell": {"a": 3.54, "b": 6.58, "gamma": 74.4}}}, "values": {"surface_energy_J_per_m2": 0.43, "work_function_eV": 3.4, "tensile_surface_stress_averaged_over_directions_N_per_m": -0.1, "outer_atoms_move_out_from_slab_middle_A": {"Tl": -0.41}}, "measured": ["Measured on Tl (phase not stated): mean surface energy 0.562 J/m² (525 to 559 K).", "Measured on Tl (phase not stated): mean surface energy 0.56 J/m² (553 K).", "Measured on Tl (hcp, P63/mmc): work function 3.76 eV (photoelectric).", "Measured on Tl (hcp, P63/mmc): work function 3.7 eV.", "Measured on Tl (P63/mmc): work function 3.84 eV (compiled value for the polycrystalline element)."], "ground_state": {"method": "r²SCAN", "program": "dft", "energy_above_hull_meV_per_atom": 0, "magnetic_order": "none"}, "notes_on_the_results": {"notes": ["Another cut of this face gives 0.36 J/m².", "The remaining notes are on the crystal's structure and ground state.", "Its volume ends 5% larger than in the measured structure from which it began, which is beyond the usual error."]}, "run_times": {"this_property": ["The learned potential PET-OMat, first guess at the structure, which DFT may not use (2 atoms): 7 s on 4 vCPUs (Intel Xeon).", "The learned potential PET-OMat, screening and relaxations of candidate slabs, 3 runs (at most 112 atoms): from 17 s (1 face) to 93 s (12 faces) on 16 vCPUs (AMD EPYC), summing to 2.2 min.", "r²SCAN relaxation in a fixed cell (6 atoms, 121 k-points, cell with vacuum, 3 steps): 9 s on 4 vCPUs (Intel Xeon).", "r²SCAN relaxation in a fixed cell, 4 runs (cell with vacuum): from 8 s (10 atoms, 77 k-points, 3 steps) to 29 s (12 atoms, 66 k-points, 7 steps) on 16 vCPUs, summing to 67 s.", "r²SCAN single point, 6 runs: from 8 s (2 atoms, 3,072 k-points) to 59 s (2 atoms, 3,600 k-points) on 4 vCPUs (Intel Xeon), summing to 3.2 min.", "r²SCAN single point, 2 runs (12 atoms, 144 k-points, cell with vacuum): 22 to 23 s each on 16 vCPUs (Intel Xeon).", "Together these used 78 vCPU-minutes.", "These runs were for 5 cuts of its faces together."]}}